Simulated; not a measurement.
{"formula": "RbMn3O6", "space_group": "C2/m", "property": "altermagnetism and spin splitting", "method": {"name": "r²SCAN+U (U = 1.7 eV on Mn)", "program": "dft", "known_error": "Its classing of a given order agreed with a second analysis for all 137 antiferromagnets in our tests, so it is as sure as the calculated order and structure."}, "notes": ["The remaining notes are on the crystal's structure and ground state.", "In our tests on oxides, the gap in r²SCAN with a U missed measured ones by 0.5 eV on average, and was about as often too wide as too narrow.", "r²SCAN+U can choose the wrong magnetic order, or give one to a crystal that really has none."], "structure": {"cell": {"a": 5.135, "b": 8.564, "c": 7.071, "beta": 106.46}, "sites": [["Rb", "2a", 0, 0, 0], ["Mn", "2d", 0, 0.5, 0.5], ["Mn", "4h", 0, 0.1651, 0.5], ["O", "4i", 0.1907, 0, 0.6538], ["O", "8j", 0.2278, 0.3316, 0.6403]], "relaxed_in": "r²SCAN+U (U = 1.7 eV on Mn)", "starting_structure": "a calculated one, made by putting other elements into a structure from the Materials Project or the Crystallography Open Database and relaxing it with the learned potential PET-OMat"}, "values": {"is_altermagnet": false, "largest_spin_moment_within_a_sphere_μB": 3.37}, "ground_state": {"method": "r²SCAN+U", "program": "dft", "energy_above_hull_meV_per_atom": 0, "magnetic_order": "antiferromagnetic"}, "notes_on_the_results": {"notes": ["In the calculated order, spins are parallel out to 2.83 Å, and opposed in all of the Mn1–Mn2 pairs at 2.87 Å and in none at 2.93 Å. An element's sites are numbered as they come in the structure. The real crystal's pattern can be another.", "It isn't an altermagnet, since a translation takes one spin's atoms to the other's, which makes the two spins' bands the same at every k-point. None of the orders that were searched is one."]}}